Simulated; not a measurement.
{"property": "capture of carriers at a defect's level", "host": "hafnon, HfSiO₄", "formula": "HfSiO4", "space_group": "I4_1/amd", "defect": "Co on a site of Hf", "symbol": "Co_Hf", "level": "(0/-1)", "series": ["Capture at the levels of Co_Hf in hafnon, HfSiO₄", "Capture at the (0/-1) level of Co_Hf in hafnon, HfSiO₄, alone and with a neighbouring defect", "Capture at the (0/-1) level of defects on a site of Hf in hafnon, HfSiO₄", "Capture at the (0/-1) level of Co on a cation's site, in several hosts"], "method": "Every value is calculated by DFT, and not measured, in our plane-wave PAW DFT code. Each is under its method's name: the screened hybrid HSE06; DD-r²SCAN, which is r²SCAN with a share of 1/ε∞ = 0.269 of unscreened exact exchange; the middle-range hybrid HISS; or plain r²SCAN, whose gap is too narrow. The cell has 180 sites, on r²SCAN's lattice, with one mean-value k-point and smooth cutoffs centred on 510 eV (HSE06 and HISS) and 540 eV (DD-r²SCAN and r²SCAN). Each charge's start came from a search of many sites, shapes and spins in r²SCAN and HSE06. HSE06 relaxed those starts. To find two states that a downhill path joins, one charge's structure is then given the other charge and relaxed. Each method relaxed both states at those spins, and followed each along the line through the minima, with closed shells kept unpolarised. Lower electronic states were searched for at both minima's structures, and not at the other points. The points take a looser SCF tolerance than the default, which moved a test's energy by under 0.2 meV. Where the carrier leaves its orbital on the defect, the difference of the two curves is extended as a straight line. Levels have Kumagai and Oba's correction (Phys. Rev. B 89, 195205), and count from that method's own band edges. The ions beyond the cell are added, as a second vibration that a point charge displaces, to the relaxation energies, Huang–Rhys factors, light, barriers and cross-sections. Cross-sections follow Alkauskas, Yan and Van de Walle (Phys. Rev. B 90, 075202), on each method's anharmonic curves. All take HSE06's electron–phonon coupling with the bands within 26 meV of the edge, uncorrected for the cell's charge, and a point charge's Sommerfeld factor at HSE06's harmonic mean mass. That analysis is by our own code. There is no spin–orbit coupling, dispersion term, vibrational entropy or narrowing of the gap by vibrations.", "lab_check": {"result": "This kind missed most of the marks that were set before it was compared with measurements. Only its levels passed. The figures are HSE06's, mostly for Si, Ge and GaN, and no gate oxide or silicon nitride was checked.", "levels": "Passed in HSE06 and DD-r²SCAN, and missed in the other two. 55 of 57 were found, and missed by 0.13 eV on average (10% of the gap), and by up to 0.67. DD-r²SCAN's missed by 0.13, HISS's by 0.18 and r²SCAN's by 0.28. Differences within a host missed by 0.14 eV, which is 90% of their mean size, though those over 0.2 eV had the right sign in 93% of pairs. The only three in oxides (Ga₂O₃ and ZnO) were all about 0.4 eV too shallow (34 to 71% of their depth). HSE06's gaps of GaN and AlN are 8% too narrow, and the other hybrids' 5 to 16% too wide. Oxides' gaps may be further off.", "relaxation_energies": "Missed. 20 were too large by 0.17 eV on average (53% of the measured mean), as an offset and not a factor, and the other hybrids' were larger still. In GaN about 0.07 eV of that comes from how the measured ones are defined. Changes within a host were good to 28%, and those over 0.1 eV had the right sign in 96% of pairs. Ten phonon energies were 37% too low, largely as they leave out the ions beyond the cell.", "light": "Missed. All 16 energies were too low, by 0.45 eV on average (17%; DD-r²SCAN's missed by 12% and HISS's by 11%) and by up to 1.3 in ZnO, though changes over 0.2 eV within a host all had the right sign. Ten widths in GaN were within 11% on average, but their order was unreliable.", "cross_sections": "Missed badly. 30 of 44 got a value. The 16 that release under three times their relaxation energy were off by a median factor of 10, and by up to 10⁵. The other 14 were off by a median factor of about 6,000, and by up to 10¹⁰ or more, nearly all too low, as were all 7 at attractive centres.", "barriers": "Missed. The cross-sections' own had a value for only 11, which missed by 0.02 eV on average, or as much as their size. Of the 16 classical barriers on the curves, 8 were under 0.1 eV, and the rest were 0.12 to 2.3 eV. So a high barrier or a small cross-section here doesn't show that the real capture is slow."}, "known_error": "A random sample, of 69 levels of 25 defects, was repeated in HSE06 in a cell about twice as large, at one k-point. In gaps over 2 eV the levels moved by 0.3% of the gap on average, the relaxation energies by 1.5% of their mean and the barriers by 5% of theirs. In narrower gaps those were 1.3%, 7% and 27%, the last mostly in a few cases. Cross-sections typically moved under twofold, but at worst by over 10⁵ (in Ge). By the later, fuller set of those repeats, about one in nine distances between the minima, and one in seven Huang–Rhys factors, moved by 10% or more. Searching 26 crossings in all coordinates changed their barriers by about 20% of their mean, and lowered 5 by over 0.1 eV. In a small cell, VASP's HSE06 repeated 172 sums of the two relaxation energies to 0.3% of their mean in the wider gaps, and to 0.5% in the narrower. In one more it ended in another electronic state, and was 55% higher. A barrier that rests on an extended curve is rough. Searching 47 defects again, with three times the random moves, found a state that was over 0.1 eV lower at 5 of their 154 stable charges (3%), all in oxides.", "definitions": "Q is the mass-weighted distance along the straight line from the higher charge's minimum (x = 0) to the lower's (x = 1). A charge's relaxation energy is its energy at the other's structure above its own minimum. Its phonon energy is from the cell's curvature along Q about that minimum, and its Huang–Rhys factor counts the phonons in its relaxation. A barrier on the curves is the least classical energy at which the two states meet, with the carrier at its band's edge. Tunnelling or a crossing off the line can make a real activation energy far lower, and a repulsive centre's field adds to it. Marcus's is (released − λ)²/4λ, for the mean relaxation energy λ, where the two are within twofold. A capture is inverted if it releases more than the final charge's relaxation energy. Light's energies are vertical ones, between the level and that band's edge. They're given where they lie in the gap and both charges keep the carrier on the defect, and don't show that it glows. A width is at half height, for a Gaussian. It takes one vibration along the line for all those in the cell, and so is narrower than they would give wherever soft and stiff ones both take part. A cross-section is for direct capture by many phonons alone, into one final structure, and is the coefficient over √(3kT/m), with the density-of-states mass. It leaves out capture through excited or hydrogen-like states, other vibrations, Auger capture and light, so a real one can be far larger. The carrier is taken to be in its band, though many oxides trap holes by themselves. A host's atom between the sites, with an empty site beside it, has sometimes just swung aside by about 1 Å, with its bonds whole. A small v is a vacancy.", "notes_with_values_in_HSE06_unless_they_name_another_method": ["Some of these results are doubtful; see the notes after them."], "band_gap_eV": {"HSE06": 7.24, "DD-r²SCAN": 8.59, "HISS": 8.21, "r²SCAN": 5.99}, "level_above_valence_band_eV": {"HSE06": 0.89, "DD-r²SCAN": 1.62, "HISS": 1.4, "r²SCAN": 0.67}, "distance_between_the_minima_u½Å": {"HSE06": 2.73, "DD-r²SCAN": 2.9, "HISS": 2.92, "r²SCAN": 2.32}, "longest_move_of_an_atom_Å": {"HSE06": 0.18, "DD-r²SCAN": 0.16, "HISS": 0.16, "r²SCAN": 0.22}, "part_of_each_relaxation_energy_from_ions_beyond_the_cell_eV": 0.31, "states": [{"charge": 0, "net_spin_μB": 5, "structure_in_HSE06": "One Co lies on an 8-fold site of Hf, with 7 O at 1.97 to 2.43 Å.", "relaxation_is_a_rough_one_from_an_extended_curve_in": "r²SCAN", "relaxation_energy_eV": {"HSE06": 0.84, "DD-r²SCAN": 1.1, "HISS": 1.19, "r²SCAN": 0.71}, "phonon_energy_meV": {"HSE06": 28, "DD-r²SCAN": 31, "HISS": 32, "r²SCAN": 28}, "Huang_Rhys_factor": {"HSE06": 22.0, "DD-r²SCAN": 29.0, "HISS": 31.0, "r²SCAN": 18.0}}, {"charge": -1, "net_spin_μB": 4, "structure_in_HSE06": "One Co lies on an 8-fold site of Hf, with 8 O at 2.03 to 2.63 Å.", "relaxation_energy_eV": {"HSE06": 1.27, "DD-r²SCAN": 1.45, "HISS": 1.51, "r²SCAN": 0.58}, "phonon_energy_meV": {"HSE06": 34, "DD-r²SCAN": 35, "HISS": 36, "r²SCAN": 29}, "Huang_Rhys_factor": {"HSE06": 32.0, "DD-r²SCAN": 36.0, "HISS": 37.0, "r²SCAN": 13.0}}], "electron_capture": {"reaction": "Co_Hf(0) + e⁻ → Co_Hf(-1)", "centre": "neutral", "energy_released_eV": {"HSE06": 6.36, "DD-r²SCAN": 6.96, "HISS": 6.81, "r²SCAN": 5.32}, "barrier_rests_on_an_extended_curve_in": "HSE06, DD-r²SCAN, HISS and r²SCAN", "barrier_on_the_curves_eV": {"HSE06": "over 2.5", "DD-r²SCAN": "over 2.5", "HISS": "over 2.5", "r²SCAN": "over 2.5"}, "Marcus's_barrier_eV": {"HSE06": "over 2.5", "DD-r²SCAN": "over 2.5", "HISS": "over 2.5", "r²SCAN": "over 2.5"}, "emitted_light_eV": {"HSE06": 5.09, "DD-r²SCAN": 5.51, "HISS": 5.29, "r²SCAN": 4.74}, "its_width_at_0_K_eV": {"HSE06": 0.6, "DD-r²SCAN": 0.62, "HISS": 0.62}, "absorbed_light_that_frees_the_carrier_eV": {"HSE06": 7.2, "DD-r²SCAN": 8.06, "HISS": 8.0}, "doubts_on_the_cross_section": "In HSE06 the capture releases over three times its relaxation energy, where one vibration gives far too little, and other routes usually take over.", "direct_multiphonon_cross_section_at_300_K_cm²": {"HSE06": "under 1e-24", "DD-r²SCAN": "under 1e-24", "HISS": "under 1e-24"}, "in_HSE06": {"coupling_eV_per_u½Å": 0.013, "coupling_taken_at": "Co_Hf(-1)", "Sommerfeld_factor_at_300_K": 1.0}}, "hole_capture": {"reaction": "Co_Hf(-1) + h⁺ → Co_Hf(0)", "centre": "attractive", "energy_released_eV": {"HSE06": 0.89, "DD-r²SCAN": 1.62, "HISS": 1.4, "r²SCAN": 0.67}, "barrier_rests_on_an_extended_curve_in": "r²SCAN", "barrier_on_the_curves_eV": {"HSE06": 0.0, "HISS": 0.02, "r²SCAN": 0.0}, "Marcus's_barrier_eV": {"HSE06": 0.01, "DD-r²SCAN": 0.02, "HISS": 0.0, "r²SCAN": 0.0}, "emitted_light_eV": {"DD-r²SCAN": 0.52, "HISS": 0.21}, "absorbed_light_that_frees_the_carrier_eV": {"HSE06": 2.16, "DD-r²SCAN": 3.07, "HISS": 2.91, "r²SCAN": 1.25}, "doubts_on_the_cross_section": "A value over 1.2e-14 cm² passes what s-wave scattering allows at 300 K, so it only shows that the capture is very fast.", "direct_multiphonon_cross_section_at_300_K_cm²": {"HSE06": 4.1e-14, "DD-r²SCAN": 2.9e-15, "HISS": 2.7e-14}, "its_range_among_the_hybrids_in_decades": 1.2, "in_HSE06": {"coupling_eV_per_u½Å": 0.0067, "coupling_taken_at": "Co_Hf(0)", "Sommerfeld_factor_at_300_K": 21.0, "coefficient_at_300_K_cm³_per_s": 2.5e-07, "cross_section_cm²": {"150 K": 8.5e-14, "450 K": 2.6e-14}, "its_activation_energy_near_300_K_eV": -0.03}}, "agreement_between_methods": {"the_level_lies": {"in the gap's lower half": "HSE06, DD-r²SCAN, HISS and r²SCAN"}, "the_lower_barrier_on_the_curves_is": {"the hole's": "HSE06, DD-r²SCAN, HISS and r²SCAN"}, "the_electron's_capture_is": {"inverted": "HSE06, DD-r²SCAN, HISS and r²SCAN"}, "the_hole's_capture_is": {"inverted": "HSE06, DD-r²SCAN and HISS", "not inverted": "r²SCAN"}, "range_of_λ_among_the_hybrids_as_percent_of_its_mean": 24}, "atoms_in_HSE06": {"orbital_that_takes_the_carrier": "By Löwdin's projections at x = 0.5 and one k-point, which can make like atoms differ, it has 54% on O8 (mostly p), 15% on O7 (mostly p) and 7% on O10 (mostly p), and 3% on the half of the atoms that is furthest from the defect.", "bonds_and_near_distances_that_change_most_Å_from_0_to_-1": ["Hf2–O8 2.155 → 2.018", "Hf1–O7 2.126 → 2.018", "Hf2–O9 2.194 → 2.295", "O6–Co1 2.125 → 2.033", "O11–Hf2 2.081 → 2.172", "Si1–O8 1.663 → 1.591"], "columns": "atom | place at x = 0, in Å from the defect's middle | move to x = 1, in Å | moments at x = 0 and 1, in μB | Bader charges likewise", "nearest_atoms": ["Co1 | 0.00 0.00 0.00 | -0.10 0.01 -0.01 | 3.24 3.26 | 1.89 1.91", "O1 | 1.97 0.01 0.16 | -0.04 0.00 -0.01 | 0.11 0.09 | -1.49 -1.50", "O2 | -0.09 -1.99 -0.61 | 0.00 0.00 0.01 | 0.10 0.10 | -1.50 -1.50", "O3 | -0.11 1.98 -0.63 | 0.01 0.01 0.02 | 0.10 0.10 | -1.50 -1.50", "O4 | -0.09 -1.20 1.71 | -0.01 -0.01 0.01 | 0.12 0.11 | -1.48 -1.49", "O5 | -0.09 1.22 1.71 | -0.01 0.00 0.01 | 0.12 0.11 | -1.48 -1.49", "O6 | -2.12 0.01 0.08 | 0.00 0.00 0.06 | 0.08 0.09 | -1.50 -1.50", "O7 | 1.08 0.01 -2.17 | 0.10 -0.01 -0.13 | 0.12 0.01 | -1.49 -1.54", "O8 | -1.42 -0.13 -2.41 | 0.03 0.14 0.11 | 0.68 0.01 | -1.01 -1.54", "Si1 | -0.02 -0.01 -3.31 | -0.08 0.01 0.06 | 0.02 0.00 | 3.31 3.31", "Hf1 | 3.16 0.01 -1.73 | -0.04 0.00 -0.02 | 0.01 0.00 | 2.85 2.84", "Hf2 | -3.45 0.01 -1.70 | 0.13 -0.01 -0.04 | 0.00 0.00 | 2.84 2.84", "O9 | -4.57 0.01 0.18 | 0.00 0.00 0.01 | 0.01 0.01 | -1.53 -1.54", "O10 | -3.35 -1.18 -3.64 | -0.09 -0.03 -0.04 | 0.10 0.00 | -1.48 -1.54", "O11 | -5.48 0.00 -2.14 | 0.03 0.00 0.00 | 0.00 0.00 | -1.53 -1.54"]}, "curves_in_HSE06": {"columns": "x | Q in u½Å | the cell's energy in eV above its own minimum, of Co_Hf(0) | of Co_Hf(-1). Brackets mark a point that the curve leaves out, as one charge's electrons are changing their state there or before it, and a dash one that wasn't obtained.", "points": ["-1.73 | -4.73 | 2.611 | –", "-1.29 | -3.53 | 1.411 | –", "-0.87 | -2.38 | 0.615 | –", "-0.46 | -1.25 | 0.162 | (1.946)", "0.00 | 0.00 | 0.000 | 0.965", "0.25 | 0.68 | 0.043 | 0.548", "0.50 | 1.37 | 0.162 | 0.246", "0.75 | 2.05 | 0.334 | 0.062", "1.00 | 2.73 | 0.539 | 0.000", "1.38 | 3.76 | (0.866) | 0.144", "1.76 | 4.82 | – | 0.605", "2.16 | 5.90 | – | 1.403", "2.57 | 7.02 | – | 2.600"]}, "host_crystal": {"primitive_cell_Å": ["3.2906 3.2906 2.9854", "-3.2906 -3.2906 2.9854", "3.2906 -3.2906 -2.9854"], "supercell_matrix": [[3, 1, 1], [-1, 0, 2], [-2, -3, -2]], "nearest_image_Å": 13.7, "means_over_directions_in_r²SCAN": {"optical_permittivity": 3.72, "static_permittivity": 11.6, "mean_longitudinal_optical_phonon_meV": 95}, "masses_of_one_band_and_valley_in_HSE06": {"electron": {"density_of_states": 6.1, "harmonic_mean": 2.6}, "hole": {"density_of_states": 3.6, "harmonic_mean": 2.3}}}, "notes_on_the_results": {"notes_with_values_in_HSE06_unless_they_name_another_method": ["In DD-r²SCAN and HISS the carrier moves to other atoms on the way to the valence band, and the curves follow it. Its first orbital might give a lower barrier.", "In r²SCAN an atom ended over 0.25 Å from its start, so the values are for another structure than HSE06's.", "In r²SCAN the carrier changes its orbital on the defect between the minima. The curves keep to one orbital, so barriers beyond that change are less sure."]}, "run_times": ["HSE06 relaxation and search for lower electronic states in our DFT code, 3 runs (180 atoms): 48 to 82 s each on one H100.", "HSE06 in our DFT code: both charges' relaxations, the points of both curves, and the searches for lower electronic states (180 atoms): 393 s on one H100.", "HSE06 relaxation of the perfect supercell, and band edges in the primitive cell, in our DFT code (180 atoms): 23 s on one H200.", "HSE06 electron–phonon couplings with the band edges in our DFT code (180 atoms): 409 s on one H100.", "DD-r²SCAN in our DFT code: both charges' relaxations, the points of both curves, and the searches for lower electronic states (180 atoms): 602 s on one H100.", "DD-r²SCAN relaxation of the perfect supercell, and band edges in the primitive cell, in our DFT code (180 atoms): 21 s on one H200.", "HISS in our DFT code: both charges' relaxations, the points of both curves, and the searches for lower electronic states (180 atoms): 539 s on one H100.", "HISS relaxation of the perfect supercell, and band edges in the primitive cell, in our DFT code (180 atoms): 57 s on one H200.", "r²SCAN in our DFT code: both charges' relaxations, the points of both curves, and the searches for lower electronic states (180 atoms): 1,227 s on 32 vCPUs (AMD EPYC).", "r²SCAN relaxation of the perfect supercell, and band edges in the primitive cell, in our DFT code (180 atoms): 29 s on 32 vCPUs (AMD EPYC)."]}